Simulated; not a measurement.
{"formula": "AlVO4", "space_group": "C2/m", "property": "point defect", "of": {"defect": "F on O's site", "site": ["O", "4i", 0.1405, 0, 0.0088]}, "method": {"name": "r²SCAN supercell at one k-point, searched from several starting structures in PBEsol, corrected for its size, and set against HSE06's band edges", "program": "VASP 6.6.1, with our DFT code for the band edges and the permittivity, and pydefect 0.10.1 for the correction"}, "notes": ["The remaining notes are on the crystal's structure and ground state.", "In our tests on thirteen oxides of pentavalent V, the gap in r²SCAN was from 13% narrower than the measured one to 30% wider, and more often wider."], "caution": "Some of these results are doubtful; see the notes after them.", "structure": {"cell": {"a": 11.665, "b": 3.601, "c": 6.372, "beta": 107.87}, "sites": [["Al", "4i", 0.2053, 0, 0.3179], ["V", "4i", 0.1012, 0, 0.7386], ["O", "4i", 0.0515, 0, 0.3465], ["O", "4i", 0.1405, 0, 0.0088], ["O", "4i", 0.2616, 0, 0.6476], ["O", "4i", 0.3667, 0, 0.3027]], "relaxed_in": "r²SCAN", "starting_structure": "a calculated one from the Alexandria database"}, "values": {"host_band_gap_eV": 3.87, "stable_charges": [1, 0], "further_charges_may_be_stable": true, "transition_levels": [{"charges": "+1/0", "above_valence_band_eV": 2.48, "below_conduction_band_eV": 1.39}], "formation_energy_with_fermi_level_at_valence_band_top_eV": {"+1": -2.23, "0": 0.24, "-1": 4.8}, "formation_energy_with_fermi_level_in_mid_gap_eV": -0.3, "growth_for_these_energies": {"favours_the_defect": "most", "chemical_potentials_from_elements_at_0_K_eV": {"F": -3.31, "O": -1.82}, "in_equilibrium_with": ["solid Al₂O₃ from the Materials Project", "solid AlF₃ from the Materials Project", "solid V₆O₁₃ from the Materials Project"]}, "unpaired_electrons": {"+1": 0, "0": 1}, "capture_of_a_carrier": {"charge_before": 0, "captures": "hole", "zero_phonon_line_eV": 2.48, "relaxation_energy_eV": 0.6, "mean_phonon_energy_meV": 92, "huang_rhys_factor": 6.6, "classical_barrier_to_nonradiative_capture_eV": 1.46, "emission_peak_if_radiative_eV": 1.87, "emission_width_at_300_K_eV": 0.57}}, "ground_state": {"method": "r²SCAN", "program": "our DFT code", "energy_above_hull_meV_per_atom": 11, "magnetic_order": "none"}, "notes_on_the_results": {"notes": ["Charges from +1 to −1 were calculated, in a supercell of 96 atoms whose images lie 9.6 Å apart. There, at one mean-value k-point, away from Γ, VASP relaxed twelve defect structures with PBEsol, and then, with r²SCAN, the best at each charge that the defect held. A relaxation stops, often at its first step in the second functional, once it is predicted to gain under 4 meV more in the first or 8 meV in the second, and that gain is counted. One that runs out of steps may have up to 50 meV left. The size correction (after Kumagai and Oba) uses a static permittivity of 11 to 32 by axis. Of three sites it is on the one that is lowest at a charge of +1, by 0.09 and 0.14 eV in PBEsol. Its other charges were started only there, and on another site its levels may differ. Of the four sites that O has, only three were calculated.", "Aligned by the mean electrostatic potential, HSE06's valence-band top lies 0.72 eV below r²SCAN's, and its conduction-band bottom 0.48 eV above r²SCAN's, whose gap is 2.68 eV with the supercell's settings. Unless it is said below, a deep level stays put while those edges move, so its depth changes by that edge's shift.", "At a charge of +1, it has 1 Al at 1.84 Å and 1 V at 1.94 Å, where O had 1 V at 1.64 Å and 1 Al at 1.88 Å. At a charge of 0, with one unpaired electron and 61% of the atoms' spin on one V, it has 1 Al at 1.82 Å and 1 V at 1.97 Å, where O had 1 V at 1.64 Å and 1 Al at 1.88 Å.", "At a charge of 0 the defect can capture a hole from the valence-band top, which frees 2.48 eV. The atoms then move, by 0.8 amu^½ Å in mass-weighted distance, and give 0.60 eV to phonons, so the emission peaks at 1.87 eV. Of that relaxation, 0.26 eV is the correction for the cell's size, mostly for the ions' polarisation beyond it. The motion and its forces are only those within the cell. By the forces that set off that motion, the phonons' mean energy is 92 meV, and so the Huang–Rhys factor is 6.6. That makes the band 0.55 eV wide at half its height in the cold, and 0.57 eV at 300 K. The two states' parabolas cross 1.5 eV up, which is the classical barrier to capture without light. Any error in HSE06's gap passes into these energies. Stiff modes rule the phonons' mean energy, so the Huang–Rhys factor is a lower bound. The hole is taken from its band's edge, though by this method it first traps itself in this crystal, by 0.50 eV, which would lower the zero-phonon line by as much. In our tests in GaN, this method's emission peaks were 0.15 to 0.9 eV too low.", "At a charge of −1 the extra electrons spread widely from each of the search's usual starting structures that settled in PBEsol, whose conduction band lies too low. A DX centre isn't ruled out.", "F₂ and O₂ are taken as no richer than at 1000 K and 1 bar, and all else is at 0 K. With the Fermi level less than 2.23 eV above the valence-band top its energy is below zero, so it would form until it had pushed the Fermi level back.", "At a charge of −1, where it isn't stable, the last carriers may be the band's own, which only so small a cell holds near the defect. Only the nearest neighbours are listed, so longer bonds may be left out. In such a compound of V, HSE06's gap may be too wide as well as too narrow, and the levels' depths err with it. The edges' error also passes into the formation energies of charged states, and of those with a shallow or localised carrier.", "The remaining notes are on the crystal's structure and ground state.", "The crystal lies 11 meV per atom above another structure of this formula, one from the Materials Project in space group P-1."], "on_the_method": {"known_error": "Twenty donors' levels were 0.15 eV from measured ones on average, but the seven deeper than 0.1 eV were 0.4 off and the worst 1.4; formation energies were 0.5 eV off for Schottky and Frenkel pairs, nearly all in halides, and a like calculation of neutral oxygen vacancies was 0.8 eV off."}}, "run_times": {"this_property": ["Our DFT code, r²SCAN single point (12 atoms, 80 k-points): 7 s on 4 vCPUs (Intel Xeon).", "Our DFT code, HSE06 single point with band energies (12 atoms, 80 k-points, bands at 8 k-points): 76 s on 16 vCPUs (Intel Xeon).", "Our DFT code, r²SCAN single point with band energies (12 atoms, 196 k-points, bands at 4 k-points): 13 s on 4 vCPUs (Intel Xeon).", "Our DFT code, r²SCAN DFPT Γ-point phonons, permittivity and Born charges with their ground state (12 atoms, 120 k-points, further k-points of its own for the field's response): 20 s on 16 vCPUs (AMD EPYC).", "pydefect, finite-size charge corrections, 14 runs: 2 to 3 s each on 4 vCPUs, summing to 30 s.", "Its runs, timed or not, include those on the perfect crystal, and any on an element, but not those behind its hull of competing phases."]}}